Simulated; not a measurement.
{"step": "Si3H8* → SiH3SiH2SiH2* + H*", "covered_by": "Cl*, 10 in the cell, or 6.3 a nm²", "face": "PtSi(011)", "about": "Part of a network of reactions for the thermal atomic layer deposition of PtSi on itself. The slab was cut from the crystal at rev-vdW-DF2's lattice (a = 5.657, b = 3.626, c = 5.967 Å), and is 8.2 Å thick, with its lowest 50% of atoms held and Si outermost. In rev-vdW-DF2 it had the lowest surface energy of 37 endings of 9 low-index faces that aren't polar, each in its smallest cell, at chemical potentials midway between those of the film's equilibria with its two neighbouring solids. In rev-vdW-DF2's tests of this slab with Cl, CO and an adatom, a finer k-mesh than the energies' moved an energy of adsorption by up to 0.02 eV (1.4%), and more held layers by 0.11 eV (9.7%), where the percentages are of those energies' mean size.", "method": "Plane-wave PAW DFT in our DFT code. rev-vdW-DF2 made the structures and vibrations, from starts that learned potentials proposed, and r²SCAN+rVV10, optB88-vdW and RPBE are single points on those structures. optB88-vdW is close kin to rev-vdW-DF2, so their agreement shows little. RPBE has no dispersion, so it binds large fragments too weakly, to the slab and to each other. A star marks what is adsorbed. Energies are electronic, with no zero-point energy unless they say so. PET-MAD ran with D3 dispersion. The slab is Pt48Si48, with its lowest 48 atoms held, in a cell of 1.58 nm² by 27.5 Å, with a dipole correction. Its k-mesh is 2×2 shifted for structures and 2×2 shifted for energies, which are extrapolated from a Gaussian smearing of 0.2 eV. Each energy had a search for lower electronic states. rev-vdW-DF2's also tested for a magnet, and the other methods have spin only where it found one. In a bond or a structure the slab's atoms are marked (s) and the layer's (l), and z is from the slab's highest atom under the layer alone. Atoms count as bonded within 1.22 times the sum of their covalent radii plus 0.1 Å, and hollows of different stacking aren't told apart. Wavenumbers are with the slab held still, so by the reduced mass the stretch of a bond to one of its atoms is too low, by up to about half where that atom is much the lighter. The layer is held still too, so the stretch of a heavy atom's bond to one of its light atoms can be several times too low. The layer's copies are spectators, and whatever the equation names is added to them. Every structure has that same count, which stay whole on the slab but are arranged anew, and its energy is taken against the layer alone, as its own search arranged it, which needn't be the lowest way. What is added can squeeze the spectators into the rest of a small cell, which can cost more than on a wide face at this coverage. Only a metal atom that is added, bare or in a complex, may bond to spectators, and not if one of its ligands is their like. Any other bond to one counts as another species, and so as another step. Whether such a layer would form, or last at a process's temperature, isn't tested here. Each reactant and product is at its lowest found, in a cell of its own with the whole layer. But Si3H8* was sought by landing the free molecule, so a lower form may lie behind a barrier. A path may pass through such a form, and the values still count from the given one.", "the_layer_alone_in_rev-vdW-DF2": {"copies_by_their_bonds": {"Cl to 1 Si": 8, "Cl to 1 Pt and 1 Si": 2}}, "search": "The learned potential PET-MAD began 18 scans and 40 guesses with the bonds half made, tried tops in 112 further arrangements of the spectators, and refined the lowest. A further search put DFT's top on the clean face among the spectators. DFT tried only the lowest few paths, and a lower one may exist. Moves between sites, of the spectators too, are taken to be faster than the step.", "known_errors": ["Against 15 barriers of small molecules on Ru, Rh, Ir and NiAl, derived from measurements (three are those of functionals that match molecular beams, one of them RPBE), the mean absolute error was 0.41 eV (46% of the mean size) in rev-vdW-DF2, 0.50 (55%) in r²SCAN+rVV10, 0.35 (39%) in optB88-vdW and 0.16 (18%) in RPBE. On average rev-vdW-DF2 put the 7 from the gas 0.56 eV (77%) too low, the 5 splittings on the surface 0.29 eV (31%) too low and the 3 recombinations 0.28 eV (22%) too high. In rev-vdW-DF2, 29 differences between them of over 0.2 eV (0.87 on average) were 58% off, and 86% had the right sign. So rev-vdW-DF2 missed our pass mark (0.2 eV and 25%, with differences under 50% off and 85% right in sign). RPBE met it. Trends between faces are barely tested. No measured case had a halogen, a precursor or a large ligand, or was on Mo or a silicide.", "That check is of clean faces. Among spectators only two values were checked, water's binding among O on Ru and CO's barrier to burning among O on Rh (with 0.44 of a layer, against the measured 0.5), and the mean absolute error was 0.18 eV (20% of the mean size) in rev-vdW-DF2, 0.33 (37%) in r²SCAN+rVV10, 0.18 (21%) in optB88-vdW and 0.27 (30%) in RPBE. These are too few for a pass.", "A lower arrangement may exist. A fragment that is no step's reactant has seldom had such a start.", "Of 161 random states and tops on covered faces, a search twice as long from another seed found one lower by over 0.1 eV for 29 (18%), by 1.12 eV at most, and only a higher one for 25. It found one for 1 of the 2 that had none.", "In 14 random cases with no spin in the narrower cells, VASP's r²SCAN+rVV10 gave the saddles' heights over their two ends within 0.008 eV of this program's on average (1.0% of their mean size), and 0.04 eV at worst."], "outcome": "The top is a saddle that was converged on DFT's forces, with a negative curvature along its mode. DFT relaxations from its two sides gave the structures before and after it. Those could stop at 0.05 eV/Å, so either may be a shelf and no true minimum.", "top_above_the_reactants_eV": {"covered": {"rev-vdW-DF2": 0.83, "r²SCAN+rVV10": 0.85, "optB88-vdW": 0.92, "RPBE": 1.73, "range": "0.90 eV, 83% of their mean size (0.09 eV without RPBE)"}, "clean": {"rev-vdW-DF2": 0.29, "r²SCAN+rVV10": 0.18, "optB88-vdW": 0.37, "RPBE": 0.42}}, "top_above_the_free_molecule_eV": {"covered": {"rev-vdW-DF2": 0.47, "r²SCAN+rVV10": 0.48, "optB88-vdW": 0.4, "RPBE": 2.06, "range": "1.66 eV, 195% of their mean size (0.08 eV without RPBE)", "signs": "agree"}, "clean": {"rev-vdW-DF2": -0.2, "r²SCAN+rVV10": -0.33, "optB88-vdW": -0.22, "RPBE": 0.72}}, "top_above_the_products_eV": {"covered": {"rev-vdW-DF2": 0.68, "r²SCAN+rVV10": 0.78, "optB88-vdW": 0.51, "RPBE": 0.69, "range": "0.27 eV, 41% of their mean size (0.27 eV without RPBE)"}, "clean": {"rev-vdW-DF2": 1.66, "r²SCAN+rVV10": 1.86, "optB88-vdW": 1.69, "RPBE": 1.78}}, "reaction_energy_eV": {"covered": {"rev-vdW-DF2": 0.16, "r²SCAN+rVV10": 0.06, "optB88-vdW": 0.41, "RPBE": 1.04, "range": "0.98 eV, 235% of their mean size (0.35 eV without RPBE)", "signs": "agree"}, "clean": {"rev-vdW-DF2": -1.37, "r²SCAN+rVV10": -1.68, "optB88-vdW": -1.32, "RPBE": -1.36}}, "rise_of_the_top_from_the_clean_face_eV": {"rev-vdW-DF2": 0.67, "r²SCAN+rVV10": 0.81, "optB88-vdW": 0.62, "RPBE": 1.34, "range": "0.72 eV, 84% of their mean size (0.19 eV without RPBE)", "signs": "agree"}, "rates": {"about": "By transition-state theory, at kT/h over the highest in free energy of the top and the two sides, with no tunnelling, diffusion or count of equivalent paths. Where two fragments meet, a constant is per site, and is to be multiplied by both coverages. The adsorbate's atoms vibrate harmonically on a rigid slab, with imaginary modes and those under 50 cm⁻¹ raised to that, which understates the entropy of what is loosely bound. They leave out the layer's own vibrations and the entropy of its arrangements.", "°C": [200, 300, 400], "forward": {"rev-vdW-DF2_zero_point_change_to_the_top_eV": -0.04, "rev-vdW-DF2_prefactor_over_the_top_at_300_°C_per_s": "3.8e+10", "log10_rate_constant_per_s": {"rev-vdW-DF2": [2.1, 3.6, 4.6], "r²SCAN+rVV10": [2.0, 3.5, 4.5], "optB88-vdW": [1.2, 2.8, 3.9], "RPBE": [-7.4, -4.3, -2.1], "range": [9.5, 7.9, 6.7], "range_without_RPBE": [0.9, 0.8, 0.7]}}, "backward": {"rev-vdW-DF2_zero_point_change_to_the_top_eV": -0.04, "rev-vdW-DF2_prefactor_over_the_top_at_300_°C_per_s": "2.0e+12", "log10_rate_constant_per_s": {"rev-vdW-DF2": [5.5, 6.7, 7.5], "r²SCAN+rVV10": [4.3, 5.7, 6.7], "optB88-vdW": [7.2, 8.1, 8.8], "RPBE": [5.3, 6.6, 7.5], "range": [2.9, 2.4, 2.1], "range_without_RPBE": [2.9, 2.4, 2.1]}}, "from_the_gas": {"about": "Of an ideal gas that is trapped at every collision, and then either leaves or takes this step, on 15 sites a nm². It assumes a free way to where the path begins, which may be a ready hole in the layer, so the real chance may be orders of magnitude lower.", "collisions_per_site_and_s_at_10_Pa": [8400.0, 7600.0, 7000.0], "log10_chance_per_collision_if_the_way_in_is_free": {"rev-vdW-DF2": [-11.1, -10.1, -9.4], "r²SCAN+rVV10": [-11.2, -10.2, -9.4], "optB88-vdW": [-10.4, -9.5, -8.9], "RPBE": [-28.0, -24.1, -21.3], "range": [17.6, 14.6, 12.4], "range_without_RPBE": [0.8, 0.7, 0.5]}}}, "in_rev-vdW-DF2": {"apart": {"Si3H8*": "it lies clear of the slab", "H*": "H to 1 Pt", "SiH3SiH2SiH2*": "Si to 2 Pt; H to 1 Pt"}, "along_the_path": {"before": {"eV_against_the_top_on_the_structures_mesh": -0.85, "parting_Si1–H2_Å": 1.49, "bonded": "it lies clear of the slab"}, "top": {"eV_against_the_top_on_the_structures_mesh": 0.0, "parting_Si1–H2_Å": 2.04, "bonded": "Si to 1 Pt; H to 1 Pt"}, "after": {"eV_against_the_top_on_the_structures_mesh": -0.08, "parting_Si1–H2_Å": 2.49, "bonded": "Si to 1 Pt; H to 2 Pt"}}, "at_the_top": {"bonds_to_the_slab_Å": {"Si1–Pt(s)": [2.55], "H2–Pt(s)": [1.72]}, "own_bonds_Å": {"Si1–H3": 1.49, "Si1–H4": 1.48, "Si1–Si5": 2.37, "Si5–H6": 1.49, "Si5–H7": 1.51, "Si5–Si8": 2.35, "Si8–H9": 1.49, "Si8–H10": 1.49, "Si8–H11": 1.49}, "bader_charge_e": 0.39, "bader_charges_e": {"Si1": 1.57, "Si5": 1.27, "Si8": 2.04}, "work_function_eV": {"the_layer_alone": 5.53, "with_it": 5.38}, "wavenumbers_cm-1": "536i 71 83 93 111 140 182 223 299 356 367 461 481 495 514 521 639 659 718 743 844 874 898 905 924 1432 2086 2137 2139 2153 2157 2168 2200", "to_the_nearest_spectators_Å": ["H3–Cl(l) 2.96", "Si1–Cl(l) 3.27", "Si8–Cl(l) 3.36"], "structure_Å": "Si1 0.00 0.00 1.85; H2 -0.66 -0.96 0.18; H3 -0.59 1.23 2.46; H4 1.48 -0.03 1.99; Si5 -0.90 -1.64 3.30; H6 -2.31 -1.24 3.63; H7 -0.06 -1.22 4.47; Si8 -0.71 -3.96 3.07; H9 -1.86 -4.60 3.79; H10 -0.74 -4.37 1.63; H11 0.56 -4.41 3.70; Pt(s) -0.28 0.50 -0.64; Cl(l) -1.24 3.74 1.03; Cl(l) 1.75 2.77 1.82; Cl(l) -3.70 -3.30 1.67"}}, "notes": ["The two faces' tops are bound in unlike ways, so their difference includes a change of path.", "In RPBE the reactant lies above the free molecule at this structure, so barriers and rates from that state mean little there."], "notes_on_the_results": {"doubts": ["H*, with the layer, moves an atom of the slab by about 0.88 Å, so it doesn't simply lie on the face as that was cut.", "The top, with the layer, moves an atom of the slab by about 0.87 Å, so it doesn't simply lie on the face as that was cut."]}, "run_times": ["a search for a fragment's layers with the learned potential PET-MAD (120 atoms): 2,849 s on 16 vCPUs (AMD EPYC).", "anneals by molecular dynamics, and relaxations with a learned potential, and not DFT (106 atoms): 111 s on one shared H100.", "relaxations with a learned potential, and not DFT (106 atoms): 1 s on one shared H100.", "rev-vdW-DF2 relaxation of a slab in our DFT code, 5 runs (106 atoms): 118 to 336 s each on 16 vCPUs (AMD EPYC, Intel Xeon).", "rev-vdW-DF2 single point on a slab in our DFT code, with a search for lower electronic states, 4 runs (106 to 117 atoms): 56 to 683 s each on 16 vCPUs (AMD EPYC, Intel Xeon).", "a search for a fragment's poses with the learned potential PET-MAD (107 atoms): 632 s on 16 vCPUs (AMD EPYC).", "a search for a step's saddles with the learned potential PET-MAD, 3 runs (107 to 117 atoms): 1,027 to 2,276 s each on 16 vCPUs (AMD EPYC, Intel Xeon).", "a search for a fragment's poses among spectators with the learned potential PET-MAD (117 atoms): 668 s on 16 vCPUs (AMD EPYC).", "rev-vdW-DF2 search for a saddle and its ends in our DFT code, with the learned potential PET-MAD choosing the steps, 3 runs (117 atoms): 817 to 2,211 s each on 16 vCPUs (AMD EPYC, Intel Xeon).", "r²SCAN+rVV10 single point on a slab in our DFT code, with a search for lower electronic states, 2 runs (106 to 117 atoms): 271 to 304 s each on 16 vCPUs (AMD EPYC, Intel Xeon).", "optB88-vdW single point on a slab in our DFT code, with a search for lower electronic states, 2 runs (106 to 117 atoms): 74 to 129 s each on 16 vCPUs (AMD EPYC, Intel Xeon).", "RPBE single point on a slab in our DFT code, with a search for lower electronic states, 2 runs (106 to 117 atoms): 40 to 66 s each on 16 vCPUs (AMD EPYC, Intel Xeon).", "rev-vdW-DF2 force constants of an adsorbate by finite differences in our DFT code, 2 runs (117 atoms): 684 to 791 s each on 16 vCPUs (AMD EPYC)."]}